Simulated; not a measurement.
{"formula": "CuMn2GeS4", "space_group": "I-42m", "property": "optical response and colour of a metal", "method": {"name": "r²SCAN", "program": "dft", "known_error": "In our tests on 21 metals, its reflectance near 633 nm missed the measured one by 4 percentage points in the median, but by 19 to 28 in copper, TiN and AuAl₂, and in an earlier test by 38 in VN."}, "notes": ["The spectrum is that of independent particles, without local fields or spin–orbit coupling. The free electrons' damping isn't calculated, but taken as 0.1 eV. The transitions between bands are smeared by 0.1 eV, and their lifetimes, which would smooth peaks and dips, are left out.", "A reflectance is a flat surface's at normal incidence, and the colour is that of its mirror reflection in daylight. They and ε are means over polarisations. The film is free-standing and has that mean ε, and the sunlight is AM1.5G. The sphere is far smaller than the wavelength, and a value for a range is a mean over photon energy. The dip is the lowest clear local minimum from 390 to 750 nm, and its place is only rough.", "These are the figures of the magnetic order that is given, and can change much with that order. The plasma energy and colour can be far off if the moments are false.", "The remaining notes are on the crystal's structure and ground state.", "r²SCAN can give a metal moments that are too large, or that the real one lacks, and can choose the wrong order."], "caution": "Some of these results are doubtful; see the notes after them.", "values": {"unscreened_plasma_energy_of_free_electrons_eV": null, "polarisation_of_plasmon_and_onset": "none, as they are those of the mean ε", "lowest_plasmon_eV": null, "interband_onset_eV": 0.46, "reflectance_percent": {"450 nm": 27, "550 nm": 23, "633 nm": 28, "650 nm": 29}, "permittivity_at_633_nm": {"ε1": 4.6, "ε2": 6.2}, "dip_in_reflectance": {"wavelength_nm": 570, "reflectance_percent": 22}, "interband_ε2": {"0.5 eV": 1.2, "0.75 eV": 1.6, "1 eV": 2.4, "1.25 eV": 9.7, "1.5 eV": 9.6, "2 eV": 5.6, "3 eV": 6.0, "5 eV": 5.5}, "colour_CIELAB": {"L*": 55, "a*": 6, "b*": -5, "C*": 8}, "sunlight_absorbed_by_an_opaque_piece_percent": 70, "daylight_through_a_10_nm_film_percent": 63, "width_of_hyperbolic_range_eV": 0.0, "absorption_of_a_small_sphere_in_water_um2_per_um3": {"400 to 700 nm": 11, "700 to 1350 nm": 4.9}, "mean_interband_ε2_from_800_to_2500_nm": 5.1}, "structure": {"cell": {"a": 5.459, "c": 11.101}, "sites": [["Cu", "2a", 0, 0, 0], ["Mn", "4d", 0, 0.5, 0.25], ["Ge", "2b", 0, 0, 0.5], ["S", "8i", 0.2435, 0.2435, 0.1219]], "relaxed_in": "r²SCAN", "starting_structure": "a calculated one from the Open Quantum Materials Database"}, "ground_state": {"method": "r²SCAN", "program": "dft", "energy_above_hull_meV_per_atom": 105, "magnetic_order": "ferromagnetic", "kind_of_order_is_decided_in_this_method": false}, "notes_on_the_results": {"notes": ["In this method it is a semimetal, whose few free carriers depend on how the Fermi level is smeared. Their plasma energy comes out about 0.4 eV, which is too rough to count as a value, and the plasmon gets none either.", "Up to 8 eV, the mean ε₂ of the transitions between bands has local peaks of 10 at 1.4 eV, 6.1 at 3.0 eV, 5.8 at 3.8 eV and 8.7 at 5.7 eV. It first reaches 1 at 0.46 eV.", "At 633 nm, depending on the polarisation, it reflects 26% across c and 31% along c, a contrast of 5 points.", "Between 0.5 and 5 eV, a small sphere of it in water absorbs with its most prominent peak at 4.04 eV, where its cross-section for each volume is 27 μm² per μm³ and ε is 3.3 + 5.0i for the polarisation that absorbs most. The sphere's plasmon needs ε₁ near −3.5 and a small ε₂.", "From 7.78 eV to 7.84 eV, ε₁ is negative for one polarisation and positive for another. But to count as hyperbolic it has to be larger in size than ε₂ in both, and no such range is 0.05 eV wide. Within that stretch it comes nearest at 7.82 eV, where ε is −0.17 + 6.2i across c and 0.30 + 7.3i along c.", "The remaining notes are on the crystal's structure and ground state.", "The magnetic order is undecided, since the lowest states are too close to rank with confidence.", "The ground state's bands, in r²SCAN, touch or overlap only slightly, and that functional can close a real gap."]}, "run_times": {"this_property": ["r²SCAN single point with independent-particle optics (8 atoms, 600 k-points, 107 bands, k·p interpolation between the k-points, spin-polarised): 2.7 min on 4 vCPUs (AMD EPYC)."]}}